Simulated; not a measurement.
{"formula": "BaRu2In9", "space_group": "P6/mmm", "property": "optical response and colour of a metal", "method": {"name": "r²SCAN", "program": "dft", "known_error": "In our tests on 21 metals, its reflectance near 633 nm missed the measured one by 4 percentage points in the median, but by 19 to 28 in copper, TiN and AuAl₂, and in an earlier test by 38 in VN."}, "notes": ["The spectrum is that of independent particles, without local fields or spin–orbit coupling. The free electrons' damping isn't calculated, but taken as 0.1 eV. The transitions between bands are smeared by 0.1 eV, and their lifetimes, which would smooth peaks and dips, are left out.", "A reflectance is a flat surface's at normal incidence, and the colour is that of its mirror reflection in daylight. They and ε are means over polarisations. The film is free-standing and has that mean ε, and the sunlight is AM1.5G. The sphere is far smaller than the wavelength, and a value for a range is a mean over photon energy. The dip is the lowest clear local minimum from 390 to 750 nm, and its place is only rough.", "The lowest plasmon is taken as the first energy at which ε₁ rises through zero with an ε₂ under 2, or under 5 if that zero is sharp. The strongest peak of energy loss can lie far higher. Over 8 eV ε₁ often grazes zero, so the plasmon can be many eV wide, and another zero could have counted. Its energy hasn't been tested against measurement."], "values": {"unscreened_plasma_energy_of_free_electrons_eV": 3.23, "least_unscreened_plasma_energy_over_polarisations_eV": 2.95, "polarisation_of_plasmon_and_onset": "along c", "lowest_plasmon_eV": 11.85, "interband_onset_eV": null, "reflectance_percent": {"450 nm": 55, "550 nm": 59, "633 nm": 55, "650 nm": 55}, "permittivity_at_633_nm": {"ε1": 5.5, "ε2": 26}, "dip_in_reflectance": {"wavelength_nm": 650, "reflectance_percent": 55}, "interband_ε2": {"0.5 eV": 25, "0.75 eV": 15, "1 eV": 17, "1.25 eV": 24, "1.5 eV": 37, "2 eV": 27, "3 eV": 17, "5 eV": 6.8}, "colour_CIELAB": {"L*": 81, "a*": -3, "b*": 2, "C*": 4}, "sunlight_absorbed_by_an_opaque_piece_percent": 44, "daylight_through_a_10_nm_film_percent": 16, "width_of_hyperbolic_range_eV": 0.0, "absorption_of_a_small_sphere_in_water_um2_per_um3": {"400 to 700 nm": 12, "700 to 1350 nm": 3.2}, "mean_interband_ε2_from_800_to_2500_nm": 22}, "structure": {"cell": {"a": 9.005, "c": 4.206}, "sites": [["Ba", "1a", 0, 0, 0], ["Ru", "2c", "1/3", "2/3", 0], ["In", "3f", 0.5, 0, 0], ["In", "6m", 0.2073, 0.4146, 0.5]], "relaxed_in": "r²SCAN", "starting_structure": "a calculated one from the Alexandria database"}, "ground_state": {"method": "r²SCAN", "program": "dft", "energy_above_hull_meV_per_atom": 41, "magnetic_order": "none"}, "notes_on_the_results": {"notes": ["The free electrons' plasma energy is 3.23 eV (3.0 across c and 3.7 along c). The plasmon is given for light polarised along c, where the crystal conducts best. That polarisation's ε₁ first rises through zero at 0.77 eV, but with an ε₂ of 7.0 that is too damped to count as a plasmon. The lowest zero that is sharp, or has little loss, is the plasmon at 11.85 eV.", "Up to 8 eV, the mean ε₂ of the transitions between bands has a local peak of 37 at 1.5 eV. For light polarised along c, the ε₂ of the transitions between bands is already over 1 at 0.3 eV, the lowest energy that is looked at, so no onset is given. A clear window, in which it stays under 1 just above the plasmon, is looked for only where the plasmon lies under 5 eV.", "At 633 nm, depending on the polarisation, it reflects 57% across c and 52% along c, a contrast of 5 points.", "The absorption of a small sphere of it in water has no strong, clear peak between 0.5 and 5 eV, but rises to 75 μm² per μm³ by 5 eV. The sphere's plasmon needs ε₁ near −3.5 and a small ε₂.", "From 2.19 eV to 2.92 eV, ε₁ is negative for one polarisation and positive for another, and that is the widest of several such stretches. But to count as hyperbolic it has to be larger in size than ε₂ in both, and no such range is 0.05 eV wide. Within that stretch it comes nearest at 2.29 eV, where ε is −4.3 + 28i across c and 3.4 + 24i along c."]}, "run_times": {"this_property": ["r²SCAN single point with independent-particle optics (12 atoms, 250 k-points, 178 bands, k·p interpolation between the k-points): 1.8 min on 4 vCPUs (AMD EPYC)."]}}